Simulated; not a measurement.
{"formula": "Y2WO6", "space_group": "P2_12_12_1", "property": "point defect", "of": {"defect": "Y vacancy", "site": ["Y", "4a", 0.0196, 0.103, 0.4656]}, "method": {"name": "r²SCAN supercell at one k-point, searched from several starting structures in PBEsol, corrected for its size, and set against HSE06's band edges", "program": "VASP 6.6.1, with our DFT code for the band edges and the permittivity, and pydefect 0.10.1 for the correction", "known_error": "This sort of defect wasn't checked systematically, but donors' levels deeper than 0.1 eV were 0.4 eV from measured ones on average, and anion vacancies' 0.6 eV, and localised holes were up to 0.8 eV too deep; formation energies were 0.5 eV off for Schottky and Frenkel pairs, nearly all in halides, and a like calculation of neutral oxygen vacancies was 0.8 eV off."}, "notes": ["At a charge of −1 or above, the vacancy's holes can bond the anions around it in many ways. So further starting structures brought those anions together, or moved one towards the empty site. The most promising new structures, if any, were also relaxed in r²SCAN, and count where it finds them clearly lower. A still lower one isn't ruled out.", "The remaining notes are on the crystal's structure and ground state.", "A real form can lie above another if it is made at high pressure or temperature. DFT can also misrank two forms, as r²SCAN puts rutile above anatase, and hcp Co above bcc.", "In a wide-gap oxide of Ti, V, Nb, Ta, Mo or W, the gap in r²SCAN is typically 0 to 15% below the measured edge of absorption, by our tests."], "caution": "Some of these results are doubtful; see the notes after them.", "structure": {"cell": {"a": 5.22, "b": 9.049, "c": 9.905}, "sites": [["Y", "4a", 0.0196, 0.103, 0.4656], ["Y", "4a", 0.0369, 0.2195, 0.8719], ["W", "4a", 0.0392, 0.495, 0.3471], ["O", "4a", 0.0827, 0.8439, 0.0307], ["O", "4a", 0.1749, 0.9528, 0.2965], ["O", "4a", 0.1831, 0.6374, 0.8194], ["O", "4a", 0.1932, 0.6392, 0.2365], ["O", "4a", 0.2307, 0.1129, 0.0679], ["O", "4a", 0.2525, 0.4102, 0.9936]], "relaxed_in": "r²SCAN", "starting_structure": "a measured one from the Crystallography Open Database"}, "values": {"host_band_gap_eV": 4.99, "stable_charges": null, "transition_levels": [{"charges": "0/-2", "above_valence_band_eV": null, "below_conduction_band_eV": null}, {"charges": "-2/-3", "above_valence_band_eV": 2.12, "below_conduction_band_eV": 2.87, "kind": "hole localised at the defect"}], "formation_energy_with_fermi_level_at_valence_band_top_eV": {"+3": 1.06, "+2": 1.61, "0": null, "-1": 6.65, "-2": 8.1, "-3": 10.21}, "formation_energy_with_fermi_level_in_mid_gap_eV": 2.73, "growth_for_these_energies": {"favours_the_defect": "most", "chemical_potentials_from_elements_at_0_K_eV": {"Y": -8.48}, "in_equilibrium_with": ["O₂ gas at 1000 K and 1 bar", "solid Y₂W₃O₁₂ (structure by analogy)"]}, "opposite_growth": {"chemical_potentials_from_elements_at_0_K_eV": {"Y": -4.71}, "in_equilibrium_with": ["elemental W", "solid Y₆WO₁₂ from the Materials Project"], "adds_to_formation_energy_eV": 3.77}, "unpaired_electrons": {"-2": 1, "-3": 0}, "capture_of_a_carrier": {"charge_before": -2, "captures": "electron", "zero_phonon_line_eV": 2.87, "relaxation_energy_eV": 1.35, "mean_phonon_energy_meV": 55, "huang_rhys_factor": 24.6, "classical_barrier_to_nonradiative_capture_eV": 0.43, "emission_peak_if_radiative_eV": 1.52, "emission_width_at_300_K_eV": 0.72}}, "ground_state": {"method": "r²SCAN", "program": "our DFT code", "energy_above_hull_meV_per_atom": 16, "magnetic_order": "none"}, "notes_on_the_results": {"notes": ["Charges from +3 to −3 were calculated, in a supercell of 72 atoms whose images lie 10.4 Å apart. There, at one mean-value k-point, away from Γ, VASP relaxed 72 defect structures with PBEsol, and then, with r²SCAN, the best at each charge that the defect held. A relaxation stops, often at its first step in the second functional, once it is predicted to gain under 4 meV more in the first or 8 meV in the second, and that gain is counted. One that runs out of steps may have up to 50 meV left. The size correction (after Kumagai and Oba) uses a static permittivity of 16.9 to 19.6 by axis. Of two sites it is on the one that is lowest at a charge of −3, by 0.05 eV in PBEsol. Its other charges were started only there, and on another site its levels may differ.", "Aligned by the mean electrostatic potential, HSE06's valence-band top lies 0.74 eV below r²SCAN's, and its conduction-band bottom 0.44 eV above r²SCAN's, whose gap is 3.81 eV with the supercell's settings. These values leave out spin–orbit coupling, which narrows the ground state's gap by 0.08 eV. Unless it is said below, a deep level stays put while those edges move, so its depth changes by that edge's shift.", "At the level (−2/−3) the hole is localised on a pair of O that were 2.54 Å apart. Its energy is taken from the orbital that it empties, in the distorted cell with that orbital filled, since r²SCAN would spread it out, and moves with the valence-band top from r²SCAN to HSE06.", "At a charge of −3, its 7 nearest O (at first 2.23 to 2.56 Å away) move by up to 0.3 Å outwards. At a charge of +2, with one unpaired electron and 82% of the atoms' spin on two O, one O atom nearby moves 2.5 Å, into the empty site, and then has 2 O at 1.31 to 1.41 Å. At a charge of +3, one O atom nearby moves 2.7 Å, into the empty site, and then has 2 O at 1.27 to 1.36 Å. At a charge of −2 the defect has the localised hole. It is shared by two O, which close from 2.54 to 2.22 Å and hold 59% and 26% of its orbital.", "At a charge of −1 it or the atoms near it can rearrange, but the best such structure that was found misses being stable by 0.17 eV where it comes nearest: one O atom nearby moves 1.0 Å, and then has 1 O at 1.50 Å.", "At a charge of −2 the defect can capture an electron from the conduction-band bottom, which frees 2.87 eV. The atoms then move, by 3.9 amu^½ Å in mass-weighted distance, and give 1.35 eV to phonons, so the emission peaks at 1.52 eV. Of that relaxation, 0.34 eV is the correction for the cell's size, mostly for the ions' polarisation beyond it. The motion and its forces are only those within the cell. By the forces that set off that motion, the phonons' mean energy is 55 meV, and so the Huang–Rhys factor is 25. That makes the band 0.64 eV wide at half its height in the cold, and 0.72 eV at 300 K. The two states' parabolas cross 0.43 eV up, which is the classical barrier to capture without light. Any error in HSE06's gap passes into these energies. Stiff modes rule the phonons' mean energy, so the Huang–Rhys factor is a lower bound. The electron is taken from its band's edge, though by this method it first traps itself in this crystal, by 0.71 eV, which would lower the zero-phonon line by as much. In our tests in GaN, this method's emission peaks were 0.15 to 0.9 eV too low.", "These further numbers aren't settled. States at a charge of +1 and 0 aren't counted, since this method can't put a further, loosely held hole on the same footing as the trapped first one. If they are counted, then by r²SCAN's own states, at +3, +2, +1, 0, −1, −2 and −3, without the trapped one, (+2/+1) lies 1.63 eV above the valence-band top, (+1/0) lies 1.66 eV above the valence-band top, (0/−2) lies 1.71 eV above the valence-band top and the metastable (0/−1) lies 1.75 eV above the valence-band top.", "By this method a hole also traps itself in the perfect crystal, by 1.03 eV, so no more than the rest of its depth binds it to the defect. Whether a charge more positive than 0 is stable isn't known, since that turns on an energy that this method can't give.", "These numbers aren't settled, and are only for information. The charges that came out stable are +3, +2, −2 and −3. With the Fermi level at the valence-band top, the formation energy came out at 6.52 eV or less at a charge of 0. A bound isn't a run's energy, but that of the next charge with a weakly bound carrier added. Counted from the valence-band top, the runs put the level (+3/+2) at 0.55 eV and the level (+2/−2) at 1.62 eV.", "O₂ is taken as no richer than at 1000 K and 1 bar, and all else is at 0 K. With the Fermi level less than 1.58 eV below the conduction-band bottom its energy is below zero, so it would form until it had pushed the Fermi level back.", "The size correction reaches 1.6 eV, so the energy at a charge of −3 is less sure. Only the nearest neighbours are listed, so longer bonds may be left out. In such a compound of W, HSE06's gap may be too wide as well as too narrow, and the levels' depths err with it. The edges' error also passes into the formation energies of charged states, and of those with a shallow or localised carrier.", "The remaining notes are on the crystal's structure and ground state.", "The crystal lies 16 meV per atom above another structure of this formula, one from the Materials Project in space group P2/c."]}, "run_times": {"this_property": ["Our DFT code, r²SCAN single point (36 atoms, 24 k-points): 27 s on 4 vCPUs (AMD EPYC).", "Our DFT code, HSE06 single point with band energies (36 atoms, 12 k-points, bands at 3 k-points): 3.7 min on 16 vCPUs (AMD EPYC).", "Our DFT code, r²SCAN single point with band energies (36 atoms, 54 k-points, bands at 4 k-points): 15 s on 16 vCPUs (AMD EPYC).", "Our DFT code, r²SCAN DFPT Γ-point phonons, permittivity and Born charges with their ground state (36 atoms, 24 k-points, further k-points of its own for the field's response): 2.8 min on 16 vCPUs (AMD EPYC).", "pydefect, finite-size charge corrections, 88 runs: 2 to 6 s each on 4 vCPUs, summing to 3.7 min.", "Its runs, timed or not, include those on the perfect crystal, and any on an element, but not those behind its hull of competing phases."]}}